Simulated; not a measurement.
{"formula": "MgZnTe2", "space_group": "P-4m2", "property": "dielectric response", "method": {"name": "r²SCAN perturbation theory for the field, and r²SCAN+rVV10 finite displacements for the vibrations, at 0 K", "program": "dft", "known_error": "In our tests against measurements, in r²SCAN, electronic permittivities of main-group and closed-shell compounds were typically 4% too high (65 crystals), and static ones under 20 were 4% off (85, mostly measured at room temperature)."}, "notes": ["The indices and the reflectance, at normal incidence, hold well below the gap and above the vibrations, and the polarisability is by Clausius and Mossotti's relation. A single permittivity is a mean over directions, and the single index and the reflectance follow from the mean electronic permittivity. The principal indices are listed lowest first, and the birefringence is their spread.", "Tensors have x along a and y in the plane of a and b, and a Born tensor is that of the atom at its site's listed position, with a row for each direction of the field.", "The listed frequencies are harmonic, at Γ and transverse, with each degenerate set given once. Stability away from Γ wasn't calculated.", "The static permittivity is for a cell that keeps its shape, so it leaves out any part from a piezoelectric strain.", "The values leave out spin–orbit coupling.", "The remaining notes are on the crystal's structure and ground state.", "The gap in r²SCAN+rVV10 is typically 20 to 30% too narrow, by our tests.", "With spin–orbit coupling a gap in r²SCAN+rVV10 is usually too narrow, so it needn't be nearer the real one than the gap without."], "caution": "The crystal's structure or ground state is in some doubt; see the notes after the results.", "structure": {"cell": {"a": 4.409, "c": 6.319}, "sites": [["Mg", "1a", 0, 0, 0], ["Zn", "1c", 0.5, 0.5, 0.5], ["Te", "2g", 0, 0.5, 0.2651]], "relaxed_in": "r²SCAN+rVV10", "starting_structure": "a calculated one, made by putting other elements into a structure from the Materials Project or the Crystallography Open Database and relaxing it with the learned potential PET-OMat"}, "values": {"static_permittivity": 8.77, "electronic_permittivity": 6.26, "ionic_permittivity": 2.51, "refractive_index": 2.5, "principal_refractive_indices": [2.481, 2.512, 2.512], "birefringence": 0.031, "reflectance_below_the_gap": 0.184, "electronic_polarisability_Å3_per_formula_unit": 18.7, "static_permittivity_tensor": [[8.86, 0, 0], [0, 8.86, 0], [0, 0, 8.59]], "electronic_permittivity_tensor": [[6.31, 0, 0], [0, 6.31, 0], [0, 0, 6.15]], "born_charges_e": [{"site": "Mg", "mean": 1.9, "tensor": [[1.74, 0, 0], [0, 1.74, 0], [0, 0, 2.23]]}, {"site": "Zn", "mean": 2.05, "tensor": [[2.2, 0, 0], [0, 2.2, 0], [0, 0, 1.75]]}, {"site": "Te", "mean": -1.98, "tensor": [[-2.2, 0, 0], [0, -1.75, 0], [0, 0, -1.99]]}], "infrared_active_frequencies_cm-1": [55, 165, 173, 249, 280], "permittivity_that_each_adds": [0.04, 0.95, 0.45, 0.7, 0.36], "other_optical_frequencies_cm-1": [135], "highest_polar_longitudinal_frequency_cm-1": 306}, "ground_state": {"method": "r²SCAN+rVV10", "program": "dft", "energy_above_hull_meV_per_atom": 21, "magnetic_order": "none"}, "notes_on_the_results": {"notes": ["Of the 2.51 that the ions add to the mean permittivity, 0.95 comes from the vibration at 165 cm⁻¹ (kinetic energy 60% Zn and 40% Te), 0.70 from that at 249 cm⁻¹ (83% Mg and 17% Te) and 0.45 from that at 173 cm⁻¹ (79% Zn and 21% Te). The polar vibrations' mean frequency, weighted by what each adds and taken over inverse squares, is 193 cm⁻¹. That leaves out those under 165 cm⁻¹, which together add only 0.04.", "The lowest optical vibration's kinetic energy is 69% Te, 21% Zn and 10% Mg, and the highest one's 93% Mg.", "The remaining notes are on the crystal's structure and ground state.", "Another structure of this formula, one from Alexandria in space group I-42d, lies 6 meV per atom below the crystal."]}, "run_times": {"this_property": ["r²SCAN+rVV10 finite-difference Γ-point phonons with their ground state (4 atoms, 108 k-points): 22 s on 4 vCPUs (AMD EPYC).", "r²SCAN DFPT permittivity and Born charges with their ground state (4 atoms, 108 k-points, 500-point k-mesh for the density and further k-points of its own for the field's response): 49 s on 4 vCPUs (Intel Xeon 6975P-C).", "Together these used 4.7 vCPU-minutes."]}}